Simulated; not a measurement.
{"material": "Sb(0001) on C(111) (diamond structure)", "family": "metal films on covalent crystals", "design": {"metal": "Sb(0001)", "substrate": "diamond(111)"}, "interface": "Sb(0001) on C(111) (diamond structure)", "metal_structure": "α-arsenic", "model": "A clean film on a clean face, at 0 K. It is strained to a common cell with at least six of its atoms to a layer, and never to a smaller one or a multiple of that, even where the two lattices match, so it usually meets the face at many different sites. The work of adhesion is the work to part them, or twice the metal's surface energy if that is less. The contact angle follows from it by the Young–Dupré equation.", "method": "r²SCAN+rVV10 with PAW, in the DFT code. The learned potential PET-MAD searched for the face's reconstruction and the film's placing, and DFT relaxed the lowest that it found, with the ceramic's lower half held and the film's outer layers rigid. There is no dipole correction. The ceramic's surface energy is for a slab 32 Å thick, with four times the layers of the one under the film and all its atoms free, by r²SCAN+rVV10, with its own PAW datasets and a smooth cutoff centred on 450 eV, with a dipole correction and 0.05 eV of smearing. A slab half as thick gives the same within 1%. Each material's crystal, the ceramic's surface energy and the metal's were calculated once beforehand, and aren't among this design's timed runs. The crystals are from the DFT code, and a surface energy whose method isn't given above is from the DFT code.", "check_against_measurements": {"summary": "This method failed its check. The work of adhesion was compared with published wetting, mostly read at second hand. Nearly all is of liquid drops, whose works were divided by 0.78, the median ratio of the liquids' measured tensions to the calculated surface energies. On 27 pairs, changes were 0.65 J/m² off, where 0.45 was allowed and predicting none gives 0.61, and the values were 0.7 J/m² too high on average, perhaps because the measured faces were oxidised. Changes of metal on one crystal were 0.44 off, against 0.70, and changes of crystal 0.92, against 0.36. The angle was not scored, and the height and the barrier are unchecked. Only six of the listed crystals were compared, and no film of Sb, Bi or a compound.", "properties": {}}, "caution": "Some of these results are doubtful; see the notes after them.", "work_of_adhesion_J_per_m2": 0.31, "work_to_part_J_per_m2": 0.31, "work_to_part_before_sides_relax_J_per_m2": 0.31, "work_to_part_by_PET_MAD_J_per_m2": 0.04, "given_back_as_sides_relax_J_per_m2": {"film": 0.0, "ceramic": 0.0}, "contact_angle_degrees": 89, "metal_surface_energy_J_per_m2": 0.3, "ceramic_surface_energy_mean_of_both_faces_J_per_m2": 4.15, "first_layer_above_highest_ceramic_atom_angstrom": 3.27, "first_layer_to_nearest_ceramic_atom": {"Sb–C": {"least_angstrom": 3.36, "mean_angstrom": 3.46, "film_atoms": 6, "film_atoms_near_the_least": 6, "near_means_within_angstrom": 0.35}}, "in_the_top_angstrom_of_a_cell_of_the_bare_face": "4 C", "area_angstrom2": 98.7, "film_principal_strains": [0.0644, -0.0475], "angle_as_laid_between_film_shortest_in_plane_bond_and_face_shortest_repeat_degrees": 19.1, "k_mesh": [3, 3, 1], "electron_barrier_with_HSE06_edges_eV": 3.88, "ceramic_HSE06_gap_on_its_mesh_eV": 5.33, "barrier_range_over_the_middle_atoms_eV": 0.26, "barrier_definition": "The bulk's HSE06 conduction edge, lined up on the electrostatic potential at the slab's middle atoms, less the slab's r²SCAN+rVV10 Fermi level. The range is the span of those atoms' line-ups. That span is between single sites of a thin, relaxed slab, and isn't the mean's error. In 173 test designs the innermost atoms alone moved the mean by at most about 0.25 eV.", "crystals": ["Sb is indexed in R-3m, with a = 4.328 Å, c = 11.344 Å, as DFT relaxed it. It started from the Crystallography Open Database's entry 9009655, which PET-MAD relaxed first."], "structure_relaxed_by_PET_MAD": {"cell_angstrom": [[-6.29, 6.537, 0.0], [-8.806, -6.537, 0.0], [0.0, 0.0, 30.693]], "elements": ["C", "C", "C", "C", "C", "C", "C", "C", "C", "C", "C", "C", "C", "C", "C", "C", "C", "C", "C", "C", "C", "C", "C", "C", "C", "C", "C", "C", "C", "C", "C", "C", "C", "C", "C", "C", "C", "C", "C", "C", "C", "C", "C", "C", "C", "C", "C", "C", "C", "C", "C", "C", "C", "C", "C", "C", "C", "C", "C", "C", "C", "C", "C", "C", "C", "C", "C", "C", "C", "C", "C", "C", "C", "C", "C", "C", "C", "C", "C", "C", "C", "C", "C", "C", "C", "C", "C", "C", "C", "C", "C", "C", "C", "C", "C", "C", "C", "C", "C", "C", "C", "C", "C", "C", "C", "C", "C", "C", "C", "C", "C", "C", "C", "C", "C", "C", "C", "C", "C", "C", "C", "C", "C", "C", "C", "C", "C", "C", "C", "C", "C", "C", "C", "C", "C", "C", "C", "C", "C", "C", "C", "C", "C", "C", "Sb", "Sb", "Sb", "Sb", "Sb", "Sb", "Sb", "Sb", "Sb", "Sb", "Sb", "Sb", "Sb", "Sb", "Sb", "Sb", "Sb", "Sb", "Sb", "Sb", "Sb", "Sb", "Sb", "Sb", "Sb", "Sb", "Sb", "Sb", "Sb", "Sb", "Sb", "Sb", "Sb", "Sb", "Sb", "Sb"], "positions_angstrom": [[-8.234, -1.056, 5.502], [-6.976, 1.123, 5.502], [-5.718, 3.302, 5.502], [-13.265, -1.056, 5.502], [-4.46, -3.235, 5.502], [-3.202, -1.056, 5.502], [-1.944, 1.123, 5.502], [-9.491, -3.235, 5.502], [-12.007, 1.123, 5.502], [-5.622, -1.111, 6.195], [-4.364, 1.068, 6.195], [-11.911, -3.29, 6.195], [-10.653, -1.111, 6.195], [-8.137, 3.247, 6.195], [-6.88, 5.425, 6.195], [-8.137, -5.469, 6.195], [-6.879, -3.29, 6.195], [-9.395, 1.068, 6.195], [-9.459, -1.801, 5.5], [-8.201, 0.378, 5.5], [-6.943, 2.557, 5.5], [-5.685, 4.736, 5.5], [-5.685, -3.98, 5.5], [-4.427, -1.801, 5.5], [-3.169, 0.378, 5.5], [-10.717, -3.98, 5.5], [-13.233, 0.378, 5.5], [-7.048, -1.74, 6.2], [-5.79, 0.439, 6.2], [-4.532, 2.618, 6.2], [-12.079, -1.74, 6.2], [-9.564, 2.618, 6.2], [-8.306, 4.796, 6.2], [-0.758, 0.439, 6.2], [-8.306, -3.919, 6.2], [-10.822, 0.439, 6.2], [-10.126, -1.416, 7.734], [-8.868, 0.762, 7.734], [-7.61, 2.941, 7.734], [-6.352, 5.12, 7.734], [-6.352, -3.595, 7.734], [-5.094, -1.416, 7.734], [-3.836, 0.762, 7.734], [-11.384, -3.595, 7.734], [-13.9, 0.762, 7.734], [-7.511, -1.474, 7.754], [-6.253, 0.705, 7.754], [-4.995, 2.884, 7.754], [-12.543, -1.474, 7.754], [-10.027, 2.884, 7.754], [-2.479, -1.474, 7.754], [-1.221, 0.705, 7.754], [-8.769, -3.652, 7.754], [-11.285, 0.705, 7.754], [-11.322, -2.179, 8.259], [-10.064, 0.0, 8.259], [-8.806, 2.179, 8.259], [-7.548, 4.358, 8.259], [-7.548, -4.358, 8.259], [-6.29, -2.179, 8.259], [-5.032, 0.0, 8.259], [-3.774, 2.179, 8.259], [0.0, 0.0, 8.259], [-8.806, -2.179, 8.259], [-7.548, 0.0, 8.259], [-6.29, 2.179, 8.259], [-5.032, 4.358, 8.259], [-11.322, 2.179, 8.259], [-3.774, -2.179, 8.259], [-2.516, 0.0, 8.259], [-10.064, -4.358, 8.259], [-12.58, 0.0, 8.259], [-11.323, -2.177, 9.911], [-10.066, 0.001, 9.911], [-8.808, 2.18, 9.91], [-7.55, 4.359, 9.909], [-7.55, -4.356, 9.911], [-6.292, -2.177, 9.91], [-5.034, 0.001, 9.91], [-3.776, 2.18, 9.909], [-0.002, 0.002, 9.91], [-8.813, -2.174, 9.743], [-7.555, 0.004, 9.743], [-6.297, 2.183, 9.742], [-5.038, 4.362, 9.743], [-11.329, 2.183, 9.743], [-3.781, -2.174, 9.743], [-2.523, 0.004, 9.742], [-10.07, -4.353, 9.743], [-12.586, 0.004, 9.743], [-8.752, -0.757, 10.311], [-7.494, 1.421, 10.311], [-6.236, 3.6, 10.308], [-13.783, -0.757, 10.311], [-4.978, -2.936, 10.311], [-3.72, -0.757, 10.309], [-2.462, 1.422, 10.309], [-10.01, -2.936, 10.31], [-12.526, 1.421, 10.311], [-6.339, -0.698, 10.338], [-5.081, 1.482, 10.335], [-3.823, 3.66, 10.338], [-11.37, -0.698, 10.338], [-8.855, 3.66, 10.337], [-1.307, -0.697, 10.336], [-8.855, -5.055, 10.338], [-7.597, -2.876, 10.338], [-10.112, 1.482, 10.338], [-9.43, -0.366, 12.561], [-8.173, 1.814, 12.557], [-6.915, 3.991, 12.552], [-14.464, -0.366, 12.556], [-5.656, -2.545, 12.561], [-4.4, -0.366, 12.552], [-3.142, 1.814, 12.549], [-10.689, -2.546, 12.555], [-6.914, -4.722, 12.554], [-6.827, -0.416, 11.871], [-5.569, 1.763, 11.868], [-4.311, 3.941, 11.869], [-11.859, -0.417, 11.871], [-9.343, 3.941, 11.87], [-1.795, -0.416, 11.869], [-9.343, -4.774, 11.87], [-8.084, -2.596, 11.87], [-10.601, 1.762, 11.871], [-10.668, -1.105, 12.556], [-9.409, 1.075, 12.55], [-8.152, 3.253, 12.548], [-6.893, 5.433, 12.546], [-6.894, -3.284, 12.55], [-5.635, -1.103, 12.553], [-4.378, 1.076, 12.545], [-11.925, -3.284, 12.552], [-8.152, -5.462, 12.556], [-8.243, -1.051, 11.865], [-6.986, 1.128, 11.862], [-5.727, 3.306, 11.862], [-13.276, -1.051, 11.863], [-4.469, -3.23, 11.864], [-3.212, -1.051, 11.862], [-1.953, 1.128, 11.862], [-9.501, -3.23, 11.865], [-12.018, 1.128, 11.864], [-7.929, -0.253, 15.959], [-11.933, -1.369, 15.982], [-15.895, -2.445, 16.035], [-11.07, 3.008, 15.954], [-15.077, 1.915, 15.97], [-12.752, -5.714, 16.036], [-10.302, 0.511, 17.447], [-14.28, -0.556, 17.496], [-18.28, -1.686, 17.508], [-13.444, 3.786, 17.44], [-11.133, -3.829, 17.502], [-15.135, -4.948, 17.511], [-5.588, -0.691, 19.902], [-9.571, -1.781, 19.902], [-13.555, -2.87, 19.902], [-8.733, 2.577, 19.902], [-12.716, 1.487, 19.902], [-16.7, 0.398, 19.902], [-7.964, 0.035, 21.412], [-11.947, -1.054, 21.412], [-15.931, -2.144, 21.412], [-11.109, 3.303, 21.412], [-15.092, 2.214, 21.412], [-12.786, -5.412, 21.412], [-10.34, 0.761, 23.683], [-14.324, -0.328, 23.683], [-18.307, -1.418, 23.683], [-13.485, 4.029, 23.683], [-11.179, -3.596, 23.683], [-15.162, -4.686, 23.683], [-5.588, -0.691, 25.194], [-9.571, -1.781, 25.194], [-13.555, -2.87, 25.194], [-8.733, 2.577, 25.194], [-12.716, 1.487, 25.194], [-16.7, 0.398, 25.194]]}, "structure_relaxed_by_DFT": {"cell_angstrom": [[-6.29, 6.537, 0.0], [-8.806, -6.537, 0.0], [0.0, 0.0, 30.693]], "elements": ["C", "C", "C", "C", "C", "C", "C", "C", "C", "C", "C", "C", "C", "C", "C", "C", "C", "C", "C", "C", "C", "C", "C", "C", "C", "C", "C", "C", "C", "C", "C", "C", "C", "C", "C", "C", "C", "C", "C", "C", "C", "C", "C", "C", "C", "C", "C", "C", "C", "C", "C", "C", "C", "C", "C", "C", "C", "C", "C", "C", "C", "C", "C", "C", "C", "C", "C", "C", "C", "C", "C", "C", "C", "C", "C", "C", "C", "C", "C", "C", "C", "C", "C", "C", "C", "C", "C", "C", "C", "C", "C", "C", "C", "C", "C", "C", "C", "C", "C", "C", "C", "C", "C", "C", "C", "C", "C", "C", "C", "C", "C", "C", "C", "C", "C", "C", "C", "C", "C", "C", "C", "C", "C", "C", "C", "C", "C", "C", "C", "C", "C", "C", "C", "C", "C", "C", "C", "C", "C", "C", "C", "C", "C", "C", "Sb", "Sb", "Sb", "Sb", "Sb", "Sb", "Sb", "Sb", "Sb", "Sb", "Sb", "Sb", "Sb", "Sb", "Sb", "Sb", "Sb", "Sb", "Sb", "Sb", "Sb", "Sb", "Sb", "Sb", "Sb", "Sb", "Sb", "Sb", "Sb", "Sb", "Sb", "Sb", "Sb", "Sb", "Sb", "Sb"], "positions_angstrom": [[-8.234, -1.056, 5.502], [-6.976, 1.123, 5.502], [-5.718, 3.302, 5.502], [-13.265, -1.056, 5.502], [-4.46, -3.235, 5.502], [-3.202, -1.056, 5.502], [-1.944, 1.123, 5.502], [-9.491, -3.235, 5.502], [-12.007, 1.123, 5.502], [-5.622, -1.111, 6.195], [-4.364, 1.068, 6.195], [-11.911, -3.29, 6.195], [-10.653, -1.111, 6.195], [-8.137, 3.247, 6.195], [-6.88, 5.425, 6.195], [-8.137, -5.469, 6.195], [-6.879, -3.29, 6.195], [-9.395, 1.068, 6.195], [-9.459, -1.801, 5.5], [-8.201, 0.378, 5.5], [-6.943, 2.557, 5.5], [-5.685, 4.736, 5.5], [-5.685, -3.98, 5.5], [-4.427, -1.801, 5.5], [-3.169, 0.378, 5.5], [-10.717, -3.98, 5.5], [-13.233, 0.378, 5.5], [-7.048, -1.74, 6.2], [-5.79, 0.439, 6.2], [-4.532, 2.618, 6.2], [-12.079, -1.74, 6.2], [-9.564, 2.618, 6.2], [-8.306, 4.796, 6.2], [-0.758, 0.439, 6.2], [-8.306, -3.919, 6.2], [-10.822, 0.439, 6.2], [-10.126, -1.416, 7.734], [-8.868, 0.762, 7.734], [-7.61, 2.941, 7.734], [-6.352, 5.12, 7.734], [-6.352, -3.595, 7.734], [-5.094, -1.416, 7.734], [-3.836, 0.762, 7.734], [-11.384, -3.595, 7.734], [-13.9, 0.762, 7.734], [-7.511, -1.474, 7.754], [-6.253, 0.705, 7.754], [-4.995, 2.884, 7.754], [-12.543, -1.474, 7.754], [-10.027, 2.884, 7.754], [-2.479, -1.474, 7.754], [-1.221, 0.705, 7.754], [-8.769, -3.652, 7.754], [-11.285, 0.705, 7.754], [-11.322, -2.179, 8.259], [-10.064, 0.0, 8.259], [-8.806, 2.179, 8.259], [-7.548, 4.358, 8.259], [-7.548, -4.358, 8.259], [-6.29, -2.179, 8.259], [-5.032, 0.0, 8.259], [-3.774, 2.179, 8.259], [0.0, 0.0, 8.259], [-8.806, -2.179, 8.259], [-7.548, 0.0, 8.259], [-6.29, 2.179, 8.259], [-5.032, 4.358, 8.259], [-11.322, 2.179, 8.259], [-3.774, -2.179, 8.259], [-2.516, 0.0, 8.259], [-10.064, -4.358, 8.259], [-12.58, 0.0, 8.259], [-11.323, -2.178, 9.906], [-10.066, 0.001, 9.906], [-8.808, 2.18, 9.906], [-7.55, 4.359, 9.905], [-7.549, -4.357, 9.906], [-6.292, -2.178, 9.906], [-5.034, 0.001, 9.906], [-3.776, 2.18, 9.906], [-0.002, 0.001, 9.906], [-8.812, -2.175, 9.74], [-7.554, 0.004, 9.74], [-6.297, 2.183, 9.739], [-5.038, 4.362, 9.74], [-11.328, 2.183, 9.74], [-3.781, -2.175, 9.739], [-2.522, 0.004, 9.739], [-10.07, -4.354, 9.74], [-12.586, 0.003, 9.74], [-8.749, -0.759, 10.315], [-7.492, 1.42, 10.315], [-6.233, 3.599, 10.313], [-13.78, -0.76, 10.314], [-4.976, -2.938, 10.315], [-3.717, -0.759, 10.314], [-2.459, 1.42, 10.314], [-10.006, -2.938, 10.314], [-12.522, 1.419, 10.315], [-6.342, -0.697, 10.339], [-5.084, 1.482, 10.337], [-3.825, 3.661, 10.338], [-11.372, -0.697, 10.339], [-8.858, 3.661, 10.337], [-1.309, -0.697, 10.337], [-8.856, -5.055, 10.338], [-7.599, -2.875, 10.339], [-10.115, 1.482, 10.338], [-9.432, -0.364, 12.562], [-8.176, 1.816, 12.56], [-6.918, 3.993, 12.548], [-14.464, -0.366, 12.559], [-5.658, -2.544, 12.564], [-4.403, -0.365, 12.553], [-3.142, 1.815, 12.552], [-10.688, -2.546, 12.558], [-6.914, -4.722, 12.56], [-6.82, -0.42, 11.862], [-5.563, 1.759, 11.859], [-4.303, 3.937, 11.861], [-11.85, -0.421, 11.862], [-9.337, 3.938, 11.86], [-1.788, -0.42, 11.86], [-9.334, -4.779, 11.861], [-8.078, -2.599, 11.862], [-10.594, 1.759, 11.861], [-10.662, -1.108, 12.563], [-9.406, 1.073, 12.563], [-8.147, 3.25, 12.554], [-6.887, 5.431, 12.555], [-6.889, -3.287, 12.563], [-5.631, -1.105, 12.562], [-4.373, 1.072, 12.549], [-11.918, -3.287, 12.561], [-8.145, -5.466, 12.561], [-8.242, -1.052, 11.853], [-6.984, 1.127, 11.852], [-5.724, 3.305, 11.85], [-13.272, -1.053, 11.852], [-4.469, -3.23, 11.851], [-3.209, -1.052, 11.851], [-1.95, 1.126, 11.851], [-9.498, -3.232, 11.852], [-12.014, 1.126, 11.852], [-7.891, -0.273, 15.773], [-11.976, -1.332, 15.818], [-15.874, -2.441, 15.903], [-11.04, 2.996, 15.767], [-15.123, 1.932, 15.821], [-12.735, -5.702, 15.902], [-10.272, 0.494, 17.253], [-14.293, -0.525, 17.364], [-18.269, -1.704, 17.353], [-13.418, 3.762, 17.252], [-11.15, -3.794, 17.364], [-15.123, -4.97, 17.362], [-5.588, -0.694, 19.667], [-9.572, -1.784, 19.667], [-13.555, -2.873, 19.667], [-8.733, 2.574, 19.667], [-12.716, 1.484, 19.667], [-16.7, 0.395, 19.667], [-7.964, 0.032, 21.177], [-11.948, -1.057, 21.177], [-15.931, -2.147, 21.177], [-11.109, 3.3, 21.177], [-15.093, 2.211, 21.177], [-12.786, -5.415, 21.177], [-10.34, 0.758, 23.448], [-14.324, -0.331, 23.448], [-18.307, -1.421, 23.448], [-13.485, 4.027, 23.448], [-11.179, -3.599, 23.448], [-15.162, -4.689, 23.448], [-5.588, -0.694, 24.959], [-9.572, -1.784, 24.959], [-13.555, -2.873, 24.959], [-8.733, 2.574, 24.959], [-12.716, 1.484, 24.959], [-16.7, 0.395, 24.959]]}, "notes_on_the_results": {"warnings": ["The film lies on a thinner slab than the surface energy is for, and wasn't tried on a thicker one."]}, "run_times": ["search of a film's placings with PET-MAD (180 atoms): 83 s on 16 vCPUs (Intel Xeon).", "r²SCAN+rVV10 relaxation of a slab, 5 runs (36 to 180 atoms): 72 to 210 s each on 16 vCPUs (AMD EPYC, Intel Xeon).", "r²SCAN+rVV10 relaxation of a joined cell (180 atoms): 235 s on 16 vCPUs (AMD EPYC).", "r²SCAN+rVV10 relaxation of a bare slab, 2 runs (144 atoms): 97 to 133 s each on 16 vCPUs (AMD EPYC, Intel Xeon).", "r²SCAN+rVV10 relaxation of a bare film in the DFT code, 2 runs (36 atoms): 47 to 49 s each on 16 vCPUs (AMD EPYC, Intel Xeon).", "r²SCAN+rVV10 single point of a crystal (2 atoms): 4 s on 16 vCPUs (AMD EPYC).", "HSE06 single point of a crystal (2 atoms): 4 s on 16 vCPUs (AMD EPYC).", "r²SCAN+rVV10 single point of a joined cell (180 atoms): 54 s on 16 vCPUs (Intel Xeon)."]}